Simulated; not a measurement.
{"material": "TaNi₃ on InGaP₂(001)", "family": "metallic compounds on III–V and II–VI semiconductors", "design": {"semiconductor": "InGaP2", "face": "(001)", "contact": "TaNi3"}, "name": "TaNi₃ on InGaP₂(001)", "semiconductor": "InGaP2", "semiconductor_face": "(001)", "contact": "TaNi3", "contact_structure": "relaxed from COD 1522612", "contact_space_group": "I4/mmm", "spin": "none, so any magnetic order is left out", "terminating_element": null, "segregated_element": null, "method": "Periodic cells of alternating semiconductor and contact, each with two interfaces and its own orientation of the contact, which takes the strain. The learned potential PET-MAD chose each cell's endings and arrangement. Our DFT code then relaxed all but the semiconductor's middle in r²SCAN (PAW, 480 eV). A barrier joins r²SCAN's Fermi level to the bulk's HSE06 band edges through the electrostatic potential in that middle, with spin–orbit coupling in the valence edge. It and the interface energy are means of the cell's two interfaces. The interface energy is against the bulk semiconductor and the strained contact, whose strain energy is the learned potential's, at the chemical potentials given, which are in the middle of any range that is left free, and against the pure element for any added atoms. That with no reservoir has each cell at the potentials that favour it least, of those that the two crystals allow with the difference between the two mixed elements held as given. A relaxation has settled once its forces are under 0.12 eV/Å and the next step promises under 0.03 eV, or once they are under 0.35 eV/Å and two steps have gained under 0.03 eV.", "check_against_measurements": {"summary": "This method failed its comparison with measurements on such contacts. Against 47 published barriers of cleanly laid contacts on III–V crystals, nearly all pure metals and two on an antimony-covered face, it was 0.30 eV off (root mean square), and 0.19 eV too low on average. The difference between two contacts on one crystal was 0.22 eV off, which is worse than the 0.17 eV of predicting none, though the difference between two semiconductors under one metal did beat that. These compounds, the ordered alloys and interface energies are unchecked. So these values are this method's, and aren't known to be a real contact's.", "properties": {}}, "notes": ["with one cell, the barrier is that of the arrangement found, and another search could give a different one", "every interface is clean and at 0 K; the search lets the outer 3 to 4 Å of each crystal mix, which for a reactive metal can take up most or all of the contact, as that may be only 11 Å thick", "the search is short and can miss the lowest arrangement, and the barriers have no image lowering or band bending", "the k-mesh is shifted to leave out the zone's centre, so states at a band's very edge aren't sampled; a negative barrier means that the Fermi level lies in the band, and its size is rough", "VASP supplied the band edges' small steps from the k-mesh to the true extrema, and the spin–orbit shift", "the two mixed elements' chemical potentials differ as the energies of formation of InP and GaP do, or as nearly as the contact allows", "InGaP₂ is an ordered crystal, which stands for the alloy with equal parts"], "caution": "Some of these results are doubtful; see the notes after them.", "electron_barrier_eV": 0.83, "hole_barrier_eV": 0.9, "hse06_band_gap_eV": 1.73, "interface_energy_J_per_m2": 0.64, "interface_energy_with_no_reservoir_J_per_m2": 1.03, "values_are": "means over the cells", "cells_without_a_result": 0, "barrier_standard_error_eV": 0.14, "barrier_standard_error_is": "from the 0.14 eV by which such a contact's cells usually scatter", "chemical_potentials_against_the_elements_eV": {"In": -0.35, "Ga": -0.64, "P": -0.35, "Ta": -0.68, "Ni": -0.23}, "cells": [{"contact_face": "(001)", "contact_strains_percent": [-0.5, -0.5], "area_angstrom2": 64.1, "formula": "Ga16In16Ni51P37Ta15", "electron_barrier_eV": 0.83, "hole_barrier_eV": 0.9, "interface_energy_J_per_m2": 0.64, "k_mesh": [4, 4, 1], "largest_force_eV_per_angstrom": 0.091, "relaxation_settled": true, "thickest_mixed_layer_angstrom": 1.3, "contact_atoms": 66, "contact_atoms_over_3.6_angstrom_from_the_semiconductors": 30, "structure_from_the_learned_potential": {"lattice_angstrom": [[8.004, 0.0, 0.0], [0.0, 8.004, 0.0], [0.293, 2.291, 35.775]], "species": ["Ni", "Ni", "Ni", "Ni", "Ni", "Ta", "Ta", "Ta", "Ta", "Ta", "Ni", "Ni", "Ni", "Ni", "P", "P", "Ni", "P", "Ni", "P", "Ni", "Ni", "Ni", "In", "In", "In", "In", "P", "P", "P", "P", "Ga", "Ga", "Ga", "Ga", "P", "P", "P", "P", "In", "In", "In", "In", "P", "P", "P", "P", "Ga", "Ga", "Ga", "Ga", "P", "P", "P", "P", "In", "In", "In", "In", "P", "P", "P", "P", "Ga", "Ga", "Ga", "Ga", "P", "P", "P", "P", "In", "In", "In", "In", "P", "P", "P", "P", "Ga", "Ga", "Ga", "Ga", "Ni", "Ni", "Ni", "Ni", "Ni", "P", "P", "P", "P", "Ni", "Ni", "P", "Ni", "Ta", "Ni", "Ta", "Ta", "Ni", "Ta", "Ta", "Ni", "Ni", "Ni", "Ni", "Ni", "Ni", "Ni", "Ni", "Ni", "Ni", "Ni", "Ni", "Ni", "Ni", "Ni", "Ni", "Ni", "Ta", "Ta", "Ta", "Ta", "Ta", "Ni", "Ni", "Ni", "Ni", "Ni", "Ni", "Ni", "Ni", "Ni", "Ni"], "cartesian_positions_angstrom": [[1.947, 1.687, -14.666], [3.549, 6.44, -14.315], [6.71, 0.151, -14.293], [0.41, 4.933, -14.243], [5.258, 3.309, -14.219], [6.023, 5.693, -14.226], [2.758, 3.994, -14.21], [1.183, 7.418, -14.158], [4.216, 0.946, -14.16], [7.715, 2.466, -14.068], [5.875, 1.672, -12.371], [2.014, 5.667, -12.367], [4.384, 5.126, -12.326], [2.17, 2.167, -12.365], [3.408, 7.368, -12.282], [4.152, 2.974, -12.245], [5.531, 7.276, -12.226], [7.526, 0.287, -12.217], [7.67, 6.137, -12.178], [0.747, 3.942, -12.149], [6.524, 3.995, -12.067], [1.513, 7.979, -11.497], [0.064, 2.1, -11.105], [5.954, 5.723, -10.097], [5.908, 2.482, -9.856], [2.223, 1.661, -9.778], [1.925, 6.173, -9.773], [0.038, 2.029, -8.418], [4.031, 5.992, -8.372], [7.87, 5.971, -8.348], [4.084, 2.038, -8.211], [-0.026, 0.007, -7.097], [-0.006, 3.997, -7.047], [4.057, 7.96, -6.991], [3.983, 4.071, -6.963], [6.039, -0.002, -5.705], [6.007, 4.0, -5.706], [1.999, 8.002, -5.757], [1.976, 4.008, -5.709], [6.003, 6.003, -4.164], [6.003, 2.001, -4.164], [2.001, 6.003, -4.164], [2.001, 2.001, -4.164], [8.004, 6.003, -2.616], [0.0, 2.001, -2.616], [4.002, 6.003, -2.616], [4.002, 2.001, -2.616], [0.0, 0.0, -1.308], [0.0, 4.002, -1.308], [4.002, 8.004, -1.308], [4.002, 4.002, -1.308], [6.003, 0.0, 0.0], [6.003, 4.002, 0.0], [2.001, 8.004, 0.0], [2.001, 4.002, 0.0], [6.003, 6.003, 1.549], [6.003, 2.001, 1.549], [2.001, 6.003, 1.549], [2.001, 2.001, 1.549], [8.004, 6.003, 3.098], [0.0, 2.001, 3.098], [4.002, 6.003, 3.098], [4.002, 2.001, 3.098], [0.0, 0.0, 4.406], [0.0, 4.002, 4.406], [4.002, 8.004, 4.406], [4.002, 4.002, 4.406], [5.999, -0.065, 5.687], [5.995, 4.006, 5.747], [2.015, 7.962, 5.752], [2.006, 4.088, 5.676], [1.948, 2.075, 7.133], [5.896, 1.924, 7.195], [6.033, 6.016, 7.342], [2.152, 5.972, 7.396], [7.95, 1.807, 8.671], [3.899, 2.201, 8.744], [0.06, 5.787, 8.847], [4.128, 6.132, 9.01], [0.468, 7.882, 9.943], [4.599, 4.056, 10.069], [7.695, 3.648, 10.064], [3.182, 0.601, 10.246], [3.997, 6.705, 11.208], [7.911, 5.728, 11.312], [6.381, 7.922, 11.399], [1.734, 7.601, 11.935], [6.264, 3.86, 11.931], [2.861, 2.708, 12.147], [5.73, 1.802, 12.161], [5.811, 6.01, 12.212], [1.891, 5.412, 12.196], [0.722, 3.253, 12.233], [3.957, 4.582, 12.313], [0.037, 0.891, 12.43], [3.847, 0.776, 12.639], [3.149, 6.66, 14.022], [7.154, 2.384, 13.995], [7.826, 4.885, 14.03], [6.06, 7.971, 14.091], [2.271, 4.121, 14.087], [1.739, 1.57, 14.144], [4.634, 2.935, 14.17], [0.592, 7.324, 14.138], [5.377, 5.459, 14.246], [0.683, 3.222, 15.886], [5.478, 1.535, 16.02], [2.287, 8.0, 16.004], [7.05, 6.417, 15.922], [3.835, 4.776, 15.967], [6.283, 3.939, 15.928], [3.081, 2.387, 16.047], [7.854, 0.822, 15.94], [4.647, 7.187, 16.015], [1.465, 5.65, 15.9], [7.867, 4.804, 17.768], [4.672, 3.187, 17.827], [1.453, 1.603, 17.812], [6.281, 7.979, 17.864], [3.06, 6.385, 17.83], [0.649, 7.216, 17.796], [5.491, 5.568, 17.798], [2.241, 4.017, 17.837], [7.066, 2.392, 17.819], [3.879, 0.758, 17.866], [1.417, 5.645, 19.642], [6.261, 4.008, 19.714], [3.068, 2.345, 19.635], [7.888, 0.805, 19.722], [4.684, 7.163, 19.713], [7.092, 6.365, 19.73], [3.918, 4.812, 19.639], [0.592, 3.187, 19.643], [5.461, 1.606, 19.726], [2.244, 7.993, 19.693]]}, "structure_relaxed_in_r2scan": {"lattice_angstrom": [[8.004, 0.0, 0.0], [0.0, 8.004, 0.0], [0.283, 2.3, 35.804]], "species": ["Ni", "Ni", "Ni", "Ni", "Ni", "Ta", "Ta", "Ta", "Ta", "Ta", "Ni", "Ni", "Ni", "Ni", "P", "P", "Ni", "P", "Ni", "P", "Ni", "Ni", "Ni", "In", "In", "In", "In", "P", "P", "P", "P", "Ga", "Ga", "Ga", "Ga", "P", "P", "P", "P", "In", "In", "In", "In", "P", "P", "P", "P", "Ga", "Ga", "Ga", "Ga", "P", "P", "P", "P", "In", "In", "In", "In", "P", "P", "P", "P", "Ga", "Ga", "Ga", "Ga", "P", "P", "P", "P", "In", "In", "In", "In", "P", "P", "P", "P", "Ga", "Ga", "Ga", "Ga", "Ni", "Ni", "Ni", "Ni", "Ni", "P", "P", "P", "P", "Ni", "Ni", "P", "Ni", "Ta", "Ni", "Ta", "Ta", "Ni", "Ta", "Ta", "Ni", "Ni", "Ni", "Ni", "Ni", "Ni", "Ni", "Ni", "Ni", "Ni", "Ni", "Ni", "Ni", "Ni", "Ni", "Ni", "Ni", "Ta", "Ta", "Ta", "Ta", "Ta", "Ni", "Ni", "Ni", "Ni", "Ni", "Ni", "Ni", "Ni", "Ni", "Ni"], "cartesian_positions_angstrom": [[1.955, 1.675, -14.671], [3.563, 6.437, -14.304], [6.727, 0.124, -14.279], [0.406, 4.924, -14.238], [5.259, 3.3, -14.212], [6.02, 5.68, -14.254], [2.762, 3.987, -14.227], [1.193, 7.403, -14.157], [4.231, 0.924, -14.155], [7.707, 2.457, -14.062], [5.869, 1.662, -12.325], [2.021, 5.644, -12.348], [4.397, 5.119, -12.354], [2.179, 2.137, -12.378], [3.4, 7.354, -12.276], [4.16, 2.974, -12.258], [5.528, 7.265, -12.227], [7.533, 0.288, -12.224], [7.669, 6.119, -12.2], [0.736, 3.932, -12.169], [6.509, 3.982, -12.055], [1.507, 7.969, -11.498], [0.069, 2.099, -11.1], [5.953, 5.738, -10.114], [5.903, 2.553, -9.852], [2.219, 1.639, -9.771], [1.936, 6.159, -9.785], [0.031, 2.053, -8.424], [4.041, 5.98, -8.378], [7.87, 5.99, -8.364], [4.086, 2.028, -8.216], [-0.031, 0.024, -7.107], [-0.007, 4.009, -7.051], [4.047, 7.952, -7.003], [3.981, 4.06, -6.971], [6.032, -0.0, -5.706], [6.006, 4.004, -5.705], [1.989, 8.005, -5.755], [1.974, 4.01, -5.706], [6.003, 6.003, -4.164], [6.003, 2.001, -4.164], [2.001, 6.003, -4.164], [2.001, 2.001, -4.164], [8.004, 6.003, -2.616], [0.0, 2.001, -2.616], [4.002, 6.003, -2.616], [4.002, 2.001, -2.616], [0.0, 0.0, -1.308], [0.0, 4.002, -1.308], [4.002, 8.004, -1.308], [4.002, 4.002, -1.308], [6.003, 0.0, 0.0], [6.003, 4.002, 0.0], [2.001, 8.004, 0.0], [2.001, 4.002, 0.0], [6.003, 6.003, 1.549], [6.003, 2.001, 1.549], [2.001, 6.003, 1.549], [2.001, 2.001, 1.549], [8.004, 6.003, 3.098], [0.0, 2.001, 3.098], [4.002, 6.003, 3.098], [4.002, 2.001, 3.098], [0.0, 0.0, 4.406], [0.0, 4.002, 4.406], [4.002, 8.004, 4.406], [4.002, 4.002, 4.406], [6.002, -0.059, 5.691], [5.991, 4.009, 5.744], [2.013, 7.973, 5.756], [2.005, 4.093, 5.683], [1.94, 2.085, 7.151], [5.899, 1.928, 7.204], [6.041, 6.016, 7.342], [2.172, 5.979, 7.398], [7.943, 1.825, 8.699], [3.903, 2.192, 8.748], [0.072, 5.786, 8.844], [4.145, 6.131, 9.019], [0.473, 7.874, 9.947], [4.565, 4.062, 10.088], [7.678, 3.653, 10.098], [3.177, 0.593, 10.231], [4.017, 6.741, 11.2], [7.931, 5.717, 11.272], [6.358, 7.917, 11.371], [1.726, 7.622, 11.944], [6.26, 3.861, 11.98], [2.866, 2.758, 12.156], [5.756, 1.796, 12.142], [5.822, 6.006, 12.214], [1.861, 5.433, 12.242], [0.72, 3.203, 12.256], [3.941, 4.635, 12.312], [0.006, 0.878, 12.458], [3.852, 0.817, 12.596], [3.164, 6.69, 14.018], [7.145, 2.377, 14.012], [7.844, 4.87, 14.042], [6.028, 7.943, 14.088], [2.291, 4.109, 14.087], [1.762, 1.568, 14.148], [4.632, 2.933, 14.169], [0.578, 7.323, 14.134], [5.389, 5.451, 14.238], [0.685, 3.219, 15.893], [5.461, 1.518, 16.021], [2.292, 8.001, 16.015], [7.054, 6.412, 15.923], [3.847, 4.78, 15.979], [6.285, 3.932, 15.924], [3.09, 2.374, 16.052], [7.858, 0.809, 15.945], [4.641, 7.183, 16.025], [1.467, 5.651, 15.914], [7.863, 4.796, 17.782], [4.675, 3.181, 17.84], [1.457, 1.598, 17.823], [6.272, 7.97, 17.889], [3.058, 6.387, 17.846], [0.644, 7.215, 17.81], [5.488, 5.554, 17.814], [2.246, 4.015, 17.836], [7.067, 2.382, 17.825], [3.874, 0.757, 17.881], [1.418, 5.631, 19.65], [6.267, 4.0, 19.729], [3.072, 2.35, 19.645], [7.885, 0.795, 19.738], [4.68, 7.162, 19.733], [7.088, 6.356, 19.753], [3.915, 4.806, 19.649], [0.599, 3.181, 19.648], [5.465, 1.607, 19.749], [2.243, 7.986, 19.715]]}}], "notes_on_the_results": {"notes": ["in cell 1 the two interfaces together are rich in the semiconductor's anions, as the search could choose among a face's endings and add atoms; a real contact with fewer to draw on could have another barrier", "the search could add or remove atoms at the chemical potentials given, as if from a reservoir, and the interface energy includes what that gained; had the two crystals been their only source, with pure elements left over or the alloy's proportions shifted, the same cells would give 1.03 J/m², or less if those elements reacted in turn", "along (001) this ordered alloy is a stack of pure planes, and the search tried only three of each face's four endings, so which parent compound's layer meets the contact, and a surplus of up to a plane, may come from that limit or from only a slight preference"]}, "run_times": ["structure search with the learned potential PET-MAD (135 atoms): 1,090 s on 16 vCPUs (AMD EPYC).", "r²SCAN relaxation in our DFT code (135 atoms): 235 s on 16 vCPUs (Intel Xeon).", "r²SCAN single point in our DFT code (135 atoms): 1,529 s on 16 vCPUs (Intel Xeon)."]}